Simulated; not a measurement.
{"formula": "Mg2GaCrN4", "space_group": "Pmn2_1", "property": "magnetic ordering temperature, exchange couplings and magnons", "method": {"name": "r²SCAN fit to collinear orders' energies, with a classical Monte Carlo", "program": "The DFT code and UppASD 6.0.2", "known_error": "On insulators in our tests, it came within a quarter of the measured ordering temperature for 8 of 17, and was mostly too high."}, "notes": ["The couplings are from the energies of collinear orders, with the relaxed crystal held. 21 runs were made, in cells of up to 32 atoms. The k-meshes have 48 to 96 points.", "The Curie–Weiss temperature is much rougher than an ordering temperature, and can have the wrong sign where couplings compete.", "A coupling's neighbours are the number of such pairs that an atom of its first site has, on average.", "With the same couplings, quantum spins S would have mean-field and Curie–Weiss temperatures (S + 1)/S times as large as these classical ones.", "For Cr, Mn, Fe and Ni, r²SCAN's couplings are about 1.2 to 2.2 times too strong (judging by Alaei et al., arXiv:2504.15764). Classical spins order too low, which partly hides that in the temperature.", "The remaining notes are on the crystal's structure and ground state.", "r²SCAN can choose the wrong magnetic order, or give one to a crystal that really has none."], "caution": "The crystal's structure or ground state is in some doubt; see the notes after the results.", "values": {"curie_temperature_K": 51, "mean_field_temperature_K": 66, "curie_weiss_temperature_K": 66, "model_keeps_the_order": true, "magnon_bandwidth_meV": 64, "spin_wave_stiffness_meV_Å2": 143, "exchange_stiffness_pJ_per_m": 0.61, "mean_spins_with_what_they_induce_μB": {"Cr": 1.0}, "chief_couplings": [{"pair": "Cr–Cr", "distance_Å": 4.52, "neighbours": 4, "J_meV": 2.34}, {"pair": "Cr–Cr", "distance_Å": 5.16, "neighbours": 2, "J_meV": -0.55}, {"pair": "Cr–Cr", "distance_Å": 5.6, "neighbours": 4, "J_meV": 1.68}, {"pair": "Cr–Cr", "distance_Å": 5.7, "neighbours": 2, "J_meV": 0.31}, {"pair": "Cr–Cr", "distance_Å": 6.38, "neighbours": 2, "J_meV": 0.55}, {"pair": "Cr–Cr", "distance_Å": 7.69, "neighbours": 2, "J_meV": 0.12}, {"pair": "Cr–Cr", "distance_Å": 8.56, "neighbours": 4, "J_meV": 0.04}]}, "structure": {"cell": {"a": 6.383, "b": 5.697, "c": 5.163}, "sites": [["Mg", "4b", 0.2485, 0.1697, 0], ["Ga", "2a", 0, 0.3466, 0.4964], ["Cr", "2a", 0, 0.666, 0.9934], ["N", "2a", 0, 0.3752, 0.119], ["N", "2a", 0, 0.6558, 0.6511], ["N", "4b", 0.2382, 0.8148, 0.0931]], "relaxed_in": "r²SCAN", "starting_structure": "a calculated one from the Alexandria database"}, "ground_state": {"method": "r²SCAN", "program": "dft", "energy_above_hull_meV_per_atom": 70, "magnetic_order": "ferromagnetic"}, "notes_on_the_results": {"notes": ["They are fitted to E = −Σ J e·e over pairs of unit vectors, so a positive J favours parallel spins. There are 8 couplings, out to 8.6 Å, which take in those of longer bonds. Of the couplings, 1 is too small to tell from none, and taken as none. The fit has no separate term for one bond within that reach, at 7.69 Å, so its coupling is either missing or taken in by others. The fit misses the energies by 0.06 meV per spin, where those energies span 16 meV per spin.", "All of one atom's couplings add up to: Cr +17.1 meV.", "In the model this order is stable against every small turn, so no spiral, canting or other order lies lower.", "The magnons are from linear spin-wave theory without anisotropy. Their stiffness is the geometric mean of three principal values that run from 84 to 210 meV Å².", "The remaining notes are on the crystal's structure and ground state.", "Without a U, the gap in r²SCAN of a compound with moments on an open d shell can be several times too narrow."]}, "run_times": {"this_property": ["r²SCAN single point, 20 runs (spin-polarised): from 12 s (16 atoms, 96 k-points) to 29 s (32 atoms, 4×4×4 k-mesh) on 16 vCPUs (AMD EPYC), summing to 6.0 min.", "r²SCAN single point (16 atoms, 96 k-points, spin-polarised): 22 s on 4 vCPUs (AMD EPYC).", "UppASD, classical Heisenberg Monte Carlo temperature scan with the model's ground state and spin waves (2 spins and 20 couplings per cell, supercells of some thousands of spins): 21 s on 16 vCPUs (AMD EPYC).", "Together these used 1.7 vCPU-hours."]}}